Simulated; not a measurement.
{"formula": "YSc2In3", "space_group": "P4/mmm", "property": "electric field gradients and quadrupole couplings", "method": {"name": "r²SCAN", "program": "dft", "known_error": "In our tests on 74 crystals, none a known magnet or with a U, 83 quadrupole couplings lay typically 10% from the measured ones, but small ones can be far off, and in four salts with nearly degenerate d orbitals Fe's Mössbauer splittings were mostly 1.6 to 3 times too large."}, "notes": ["The gradients are for atoms at rest. Vzz is the tensor's principal value of largest size. A coupling is the size of eQVzz/h, for the isotope's tabulated quadrupole moment Q (Stone, IAEA, INDC(NDS)-0833, 2021). A site's number counts its element's sites in the structure's order.", "Spin–orbit coupling is left out, which can move the gradients at and beside In. In our tests it moved some heavy elements' by next to nothing, and Bi's in Bi₂Se₃ by over half.", "The gradients are those of the magnetic state, whose order, uneven filling of the orbitals or slight distortion can give a site a gradient or an asymmetry that the structure's symmetry forbids. Where it makes a site's atoms differ, the largest is given. An NQR line leaves out the hyperfine field of that order, which would split it."], "caution": "Some of these results are doubtful; see the notes after them.", "values": {"sites": {"Y": {"Vzz_1e21_V_per_m2": -0.57, "asymmetry": 0.0}, "Sc": {"Vzz_1e21_V_per_m2": 0.02}, "In1": {"Vzz_1e21_V_per_m2": 1.61, "asymmetry": 0.0, "Vzz_axis": "along c", "isotope": "115In", "quadrupole_coupling_size_MHz": 30.0, "highest_NQR_line_MHz": 5.0}, "In2": {"Vzz_1e21_V_per_m2": -2.22, "asymmetry": 0.0, "Vzz_axis": "along c", "isotope": "115In", "quadrupole_coupling_size_MHz": 41.5, "highest_NQR_line_MHz": 6.92}}}, "structure": {"cell": {"a": 3.593, "c": 10.991}, "sites": [["Y", "1a", 0, 0, 0], ["Sc", "2g", 0, 0, 0.3425], ["In", "1d", 0.5, 0.5, 0.5], ["In", "2h", 0.5, 0.5, 0.1843]], "relaxed_in": "r²SCAN", "starting_structure": "a calculated one from the Alexandria database"}, "ground_state": {"method": "r²SCAN", "program": "dft", "energy_above_hull_meV_per_atom": 41, "magnetic_order": "antiferromagnetic", "kind_of_order_is_decided_in_this_method": false}, "notes_on_the_results": {"notes": ["By Löwdin's projections, In1's p orbital along the axis of Vzz holds 0.81 electrons, and the two across it 0.85 each on average; In2's p orbital along the axis of Vzz holds 0.83 electrons, and the two across it 0.80 each on average. These counts move charge from anions to cations, so they compare only between sites with like neighbours, and to about 0.03 electron. In our tests an imbalance of under 0.2 electron followed the gradient poorly.", "At Y and Sc, a coarser mesh of k-points may change the gradient by up to a quarter, or by 0.04 × 10²¹ V/m² where it is small.", "At Sc the asymmetry comes out as 0.00, and 45Sc's coupling and highest NQR line as 0.085 and 0.018 MHz. Only Vzz is given as a value, and it shows only that the gradient is near zero, since in a metal so small a one may be mostly the k-mesh's noise.", "The remaining notes are on the crystal's structure and ground state.", "The magnetic order is undecided, since the lowest states are too close to rank with confidence. DFT often gives a metal weak moments that the real one lacks, so this one's may not be real."]}, "run_times": {"this_property": ["r²SCAN single point with electric field gradients, 2 runs (12 atoms, spin-polarised): 37 s (676 k-points) and 38 s (392 k-points) on 16 vCPUs (AMD EPYC).", "r²SCAN single point (12 atoms, 392 k-points, spin-polarised): 53 s on 16 vCPUs (AMD EPYC).", "Together these used 34 vCPU-minutes."]}}